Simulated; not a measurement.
{"formula": "C14H22Cu3O16S2", "space_group": "P-1", "property": "refractive index and optical absorption", "method": {"name": "r²SCAN+rVV10 by independent particles, moved to HSE06's gap, without excitons, local fields, phonons or spin–orbit coupling", "program": "dft", "known_error": "We have no test on magnets, and in our tests on 54 other crystals with direct gaps over 1.2 eV, it missed the refractive index measured below the gap by 3% on average."}, "notes": ["The onsets share the error of HSE06's gap. In our tests on nine magnetic oxides of copper, HSE06's gap was always wider than the measured one, by 1.4 eV on average.", "The remaining notes are on the crystal's structure and ground state.", "r²SCAN binds monovalent Cu in oxides too weakly against divalent Cu and the metal, by about 0.1 eV for each Cu atom in our test against measurement. So it makes Cu₂O unstable against CuO and Cu, though the real one is stable.", "Without a U, the gap in r²SCAN+rVV10 of a compound with moments on an open d shell can be several times too narrow.", "r²SCAN+rVV10 can choose the wrong magnetic order, or give one to a crystal that really has none."], "caution": "Some of these results are doubtful; see the notes after them.", "structure": {"cell": {"a": 5.564, "b": 8.831, "c": 11.971, "alpha": 86.23, "beta": 75.62, "gamma": 78.02}, "sites": [["Cu", "1a", 0, 0, 0], ["Cu", "2i", 0.4456, 0.0932, 0.1069], ["H", "2i", 0.0353, 0.9978, 0.3677], ["H", "2i", 0.0476, 0.3172, 0.1681], ["H", "2i", 0.0915, 0.2335, 0.5021], ["H", "2i", 0.1119, 0.2777, 0.7026], ["H", "2i", 0.1497, 0.8131, 0.6287], ["H", "2i", 0.2473, 0.6902, 0.9556], ["H", "2i", 0.299, 0.9664, 0.5647], ["H", "2i", 0.2839, 0.7037, 0.0804], ["H", "2i", 0.2895, 0.182, 0.9271], ["H", "2i", 0.2918, 0.384, 0.1617], ["H", "2i", 0.3292, 0.3623, 0.3396], ["C", "2i", 0.1512, 0.9358, 0.6356], ["C", "2i", 0.206, 0.954, 0.7503], ["C", "2i", 0.2079, 0.3107, 0.5171], ["C", "2i", 0.2205, 0.3339, 0.6302], ["C", "2i", 0.3406, 0.3846, 0.4255], ["C", "2i", 0.3686, 0.4313, 0.6495], ["C", "2i", 0.4917, 0.4876, 0.4426], ["O", "2i", 0.0168, 0.9786, 0.8359], ["O", "2i", 0.2128, 0.3582, 0.8655], ["O", "2i", 0.2266, 0.2886, 0.1712], ["O", "2i", 0.2618, 0.6236, 0.8174], ["O", "2i", 0.2697, 0.7616, 0.0092], ["O", "2i", 0.3104, 0.084, 0.9712], ["O", "2i", 0.3657, 0.5768, 0.1954], ["O", "2i", 0.4349, 0.9389, 0.7537], ["S", "2i", 0.3704, 0.4579, 0.7948]], "relaxed_in": "r²SCAN+rVV10", "starting_structure": "a measured one from the Crystallography Open Database"}, "values": {"refractive_index_at_long_wavelengths": 1.65, "electronic_permittivity": 2.71, "refractive_index_at_589_nm": 1.67, "refractive_index_at_589_nm_by_polarisation": {"at 42° from b": 1.55, "at 36° from c": 1.72, "at 36° from a": 1.74}, "birefringence_at_long_wavelengths": 0.172, "birefringence_at_589_nm": 0.191, "abbe_number": 34, "onset_of_direct_absorption_at_1_per_μm_eV": 3.75, "onset_above_band_gap_eV": 0.01, "onset_of_direct_absorption_at_10_per_μm_eV": 4.5, "direct_absorption_at_589_nm_per_μm": 0, "efficiency_of_an_ideal_solar_cell_0.5_μm_thick_by_direct_absorption_percent": 0.1}, "ground_state": {"method": "r²SCAN+rVV10", "program": "dft", "energy_above_hull_meV_per_atom": 164, "magnetic_order": "antiferromagnetic"}, "notes_on_the_results": {"notes": ["Every transition is moved up by 2.28 eV, which makes the least direct gap 3.75 eV, as in HSE06. That is also its band gap, to within 0.02 eV.", "The transition across r²SCAN+rVV10's least direct gap is forbidden or nearly so: its Kane energy 2|p|²/m is under 0.01 eV. The first transition at that point whose mean Kane energy is 1 eV or more lies 2.11 eV higher.", "Some polarisation reaches 1 per μm at 3.75 eV, and each has done so by 5.20 eV. But they don't all reach it at once until 5.44 eV.", "Up to 11 eV, the mean ε₂, smoothed, has 8 peaks, of which the lowest in energy and the most prominent are 0.50 at 4.5 eV, 4.0 at 6.7 eV, 1.6 at 7.5 eV and 1.9 at 8.6 eV.", "The shift exceeds the gap that it corrects, so the strength of the absorption near the edge is uncertain. Where that absorption is strong, the index is uncertain too, even at long wavelengths. In a magnet one shift for all transitions is crude, and those within an ion's own shell, which colour many such crystals, are missing. Local fields would lower the index and the absorption most for light polarised perpendicular to its chains."]}, "run_times": {"this_property": ["HSE06 single point with band energies (114 atoms, 6 k-points, bands at 2 k-points, spin-polarised): 83 s on 32 vCPUs (AMD EPYC).", "r²SCAN+rVV10 single point with independent-particle optics (114 atoms, 48 k-points, 271 empty bands, spin-polarised): 1.8 h on 32 vCPUs (AMD EPYC).", "r²SCAN+rVV10 single point with independent-particle optics (114 atoms, 48 k-points, 1 k-point for the optics, 135 empty bands, spin-polarised): 6.0 min on 16 vCPUs (AMD EPYC).", "Together these used 60 vCPU-hours."]}}